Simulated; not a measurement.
{"formula": "La3Pd2Sn2", "space_group": "Pbcm", "property": "Mössbauer parameters", "of": {"nucleus": "119Sn"}, "method": {"name": "r²SCAN", "program": "dft", "known_error": "In our tests its isomer shifts missed 27 measured ones by 0.12 mm/s on average, and its splittings were typically a quarter off, and too large for tin(II)."}, "notes": ["The parameters are for atoms at rest. Velocities are for the γ ray of 23.87 keV. The splitting has the sign of eQVzz, for the excited level's tabulated quadrupole moment Q of −132 mb (Stone, IAEA, INDC(NDS)-0833, 2021). A site's number counts its element's sites in the structure's order.", "The hyperfine field rests on the calculated magnetic order, leaves out its orbital and dipolar parts, and isn't given as a value. At Sb in Pd₂MnSb it was 15% too large (Phys. Rev. C 13, OSTI 7362589).", "The isomer shift is against CaSnO₃ or SnO₂, from the density at the nucleus by a straight line that is fitted to the measured shifts of 27 sites. How well it ranks similar crystals hasn't been tested.", "Spin–orbit coupling is left out, which can move the gradients at and beside Sn. In our tests it moved some heavy elements' by next to nothing, and Bi's in Bi₂Se₃ by over half.", "The gradients are those of the magnetic state, whose order, uneven filling of the orbitals or slight distortion can give a site a gradient or an asymmetry that the structure's symmetry forbids.", "Where the asymmetry is near 1, the signs and Vzz's axis say little."], "caution": "The crystal's structure or ground state is in some doubt; see the notes after the results.", "structure": {"cell": {"a": 6.073, "b": 8.773, "c": 13.958}, "sites": [["La", "4d", 0.1361, 0.24, 0.25], ["La", "8e", 0.3429, 0.5997, 0.0985], ["Pd", "8e", 0.1183, 0.5442, 0.5893], ["Sn", "4c", 0.1804, 0.25, 0], ["Sn", "4d", 0.3612, 0.892, 0.25]], "relaxed_in": "r²SCAN", "starting_structure": "a calculated one from the Alexandria database"}, "values": {"sites": {"Sn1": {"isomer_shift_mm_per_s": 1.66, "quadrupole_splitting_mm_per_s": 0.41, "Vzz_1e21_V_per_m2": -4.43, "asymmetry": 0.88, "Vzz_axis": "at 54° to its shortest bond (to Pd)", "contact_hyperfine_field_T": null}, "Sn2": {"isomer_shift_mm_per_s": 1.82, "quadrupole_splitting_mm_per_s": -0.69, "Vzz_1e21_V_per_m2": 7.43, "asymmetry": 0.85, "Vzz_axis": "along c", "contact_hyperfine_field_T": null}}, "mean_isomer_shift_mm_per_s": 1.74}, "ground_state": {"method": "r²SCAN", "program": "dft", "energy_above_hull_meV_per_atom": 9, "magnetic_order": "ferromagnetic", "kind_of_order_is_decided_in_this_method": false}, "notes_on_the_results": {"notes": ["At Sn1 the calculation gives a contact hyperfine field of +1.0 T, counted as positive along the crystal's net spin moment.", "At Sn2 the calculation gives a contact hyperfine field of +1.4 T, counted as positive along the crystal's net spin moment.", "By Löwdin's projections, Sn1's valence shell holds 1.37 s and 3.14 p electrons, of which the p orbital along the axis of Vzz holds 1.08 electrons, and the two across it 1.03 each on average; Sn2's valence shell holds 1.34 s and 3.09 p electrons, of which the p orbital along the axis of Vzz holds 0.99 electrons, and the two across it 1.05 each on average. These counts move charge from anions to cations, so they compare only between sites with like neighbours, and to about 0.03 electron. In our tests an imbalance of under 0.2 electron followed the gradient poorly. In a few test crystals an s electron was worth about +3.6 mm/s of shift, and a p electron −0.4.", "The remaining notes are on the crystal's structure and ground state.", "The magnetic order is undecided, since a rougher run with opposed spins, which are slight within the atomic spheres, ended near or below parallel spins and wasn't followed up. DFT often gives a metal weak moments that the real one lacks, so this one's may not be real."]}, "run_times": {"this_property": ["r²SCAN single point with electric field gradients, 2 runs (28 atoms, spin-polarised): 99 s (105 k-points) and 5.2 min (140 k-points) on 16 vCPUs.", "r²SCAN single point (28 atoms, 120 k-points, spin-polarised): 4.5 min on 16 vCPUs (Intel Xeon).", "Together these used 3.0 vCPU-hours."]}}